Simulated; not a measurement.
{"formula": "BaSr(SeO4)2", "space_group": "R-3", "property": "spin–orbit splittings at the band edges", "method": {"name": "r²SCAN with spin–orbit coupling", "program": "dft", "known_error": "In our tests on 11 semiconductors with no atom heavier than tellurium, r²SCAN's split-off energies were typically 5% under the measured ones (in Carrier and Wei, arXiv:cond-mat/0403409), while its gaps are usually too narrow, and its spin splittings have had only one test against measurement (Sakano et al., arXiv:1205.3005)."}, "notes": ["The bands, and so the gap, were made self-consistent with spin–orbit coupling, with no atom moved.", "The crystal has an inversion, which with time reversal keeps every level twofold, so no band's spins are split.", "The remaining notes are on the crystal's structure and ground state.", "The gap in r²SCAN is typically 20 to 30% too narrow, by our tests."], "values": {"r²SCAN_gap_without_the_coupling_eV": 4.79, "r²SCAN_gap_with_the_coupling_eV": 4.78, "valence_top_at": "Γ", "conduction_bottom_at": "Γ", "valence_spin_splitting_meV": 0, "valence_spin_splitting_coefficient_α_eV_Å": 0, "conduction_spin_splitting_meV": 0, "conduction_spin_splitting_coefficient_α_eV_Å": 0}, "structure": {"cell": {"a": 5.334, "c": 23.062}, "sites": [["Ba", "3a", 0, 0, 0], ["Sr", "3b", 0, 0, 0.5], ["Se", "6c", 0, 0, 0.2548], ["O", "6c", 0, 0, 0.3262], ["O", "18f", 0.0219, 0.3967, 0.4346]], "relaxed_in": "r²SCAN", "starting_structure": "a calculated one from the Alexandria database"}, "ground_state": {"method": "r²SCAN", "program": "dft", "energy_above_hull_meV_per_atom": 52, "magnetic_order": "none"}, "notes_on_the_results": {"notes": ["Without the coupling, neither edge is a threefold level that lies clear of the other bands, so no split-off energy is given."]}, "run_times": {"this_property": ["r²SCAN+SOC single point with band energies (12 atoms, 49 k-points, with a search for the band edges over many further k-points): 13 s on 16 vCPUs (AMD EPYC)."]}}